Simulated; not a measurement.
{"formula": "LiSm2IrO6", "space_group": "P2_1/c", "property": "altermagnetism and spin splitting", "method": {"name": "r²SCAN", "program": "our DFT code", "known_error": "Its classing of a given order agreed with a second analysis for all 137 antiferromagnets in our tests, so it is as sure as the calculated order and structure."}, "notes": ["These values belong to the calculated collinear order, which may well not be the real one, and another order would have others.", "The class leaves out the moments of the 4f electrons that are held in the core, and so holds only while those have no order of their own.", "The values leave out spin–orbit coupling.", "The remaining notes are on the crystal's structure and ground state.", "Sm is calculated as trivalent, with its 4f electrons held in the core, so their moment and levels are left out. Its PAW file is pslibrary's, regenerated with an added f projector that was set by agreement with VASP.", "Sm's empty 4f level may really lie below the conduction band, and narrow the gap.", "The ground state's values with spin–orbit coupling are our DFT code's without it, plus the changes that VASP finds in r²SCAN, since our DFT code can't add it with our PAW files that hold 4f electrons in the core.", "The magnetic orders were compared without spin–orbit coupling, which is strong on Ir, and can change which is lowest.", "r²SCAN can choose the wrong magnetic order, or give one to a crystal that really has none."], "caution": "The crystal's structure or ground state is in some doubt; see the notes after the results.", "values": {"is_altermagnet_without_4f_moments": false, "largest_spin_moment_within_a_sphere_without_4f_moments_μB": 0.8, "best_other_order_less_best_altermagnet_meV_per_magnetic_atom": -21}, "structure": {"cell": {"a": 5.336, "b": 5.72, "c": 9.215, "beta": 123.4}, "sites": [["Li", "2a", 0, 0, 0], ["Sm", "4e", 0.2269, 0.0755, 0.7453], ["Ir", "2d", 0.5, 0, 0.5], ["O", "4e", 0.1437, 0.1869, 0.4481], ["O", "4e", 0.2755, 0.7132, 0.4477], ["O", "4e", 0.3517, 0.032, 0.2503]], "relaxed_in": "r²SCAN", "starting_structure": "a measured one from the Crystallography Open Database"}, "ground_state": {"method": "r²SCAN", "program": "our DFT code", "energy_above_hull_meV_per_atom": 0, "magnetic_order_without_4f_moments": "antiferromagnetic"}, "notes_on_the_results": {"notes": ["In the calculated order, spins are parallel out to 5.34 Å, and opposed in half of the Ir–Ir pairs at 5.42 Å and in half at 5.55 Å. The real crystal's pattern can be another.", "It isn't an altermagnet, since a translation takes one spin's atoms to the other's, which makes the two spins' bands the same at every k-point. Of the orders that were searched, the best altermagnet lies 21 meV per Ir higher. That compares the best order of each sort on the structure and k-points of the search's rougher runs, and so leaves out what each gains by relaxing.", "The remaining notes are on the crystal's structure and ground state.", "The ground state's band edges weren't searched for again with spin–orbit coupling, so its gap with that may be too wide.", "Without a U, the gap in r²SCAN of a compound with moments on an open d shell can be several times too narrow.", "By the formula's charges, its Ir has four 5d electrons, and in an octahedron spin–orbit coupling usually leaves such an ion with no moment (J = 0). So the real crystal may well have no moments on Ir, and no order of them. In our tests K₂OsBr₆ and Ba₂YIrO₆ kept their moments even with the coupling, though both are really non-magnetic (Warzanowski et al., doi:10.1103/PhysRevB.108.125120, 2023; and Hammerath et al., arXiv:1707.06027, 2017)."]}}